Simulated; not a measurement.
{"reaction": "[Cu(H₂O)₆]²⁺ + CHO₂⁻ ⇌ [Cu(CHO₂)(H₂O)₅]⁺ + H₂O", "what": "Binding of CHO₂⁻, to give Cu(II) with 1 × formate, at a net charge of +1", "ligand": {"name": "formate", "as_a_neutral_molecule": "CH₂O₂", "SMILES_without_its_movable_protons,_and_with_its_donors_numbered": "[O-:1]C=[O:2]"}, "about": "An equilibrium in water at 25 °C and infinite dilution, of the sort that decides what wet etches, cleans and polishes dissolve and keep in solution. A complex here has one central atom, and is given in its lowest form found, with whatever number of bound waters that has. Ions and ligands are crossed to fill series, so many of these species would really precipitate, polymerise or react further, or form too slowly to be seen, and none of that is considered.", "series": ["Binding of CHO₂⁻, to give M(II) with 1 × formate, at a net charge of +1", "Binding of L, with a charge of −1, to give Cu(II) with 1 × L, at a net charge of +1", "Binding of CHO₂⁻, to give Cu(II) with n × formate, at a net charge of +2 − n"], "method": {"solvent": "There are two models of the water, both inside a continuum. The fuller one gives each solute 12 explicit outer waters, beyond any that are bound to its centre. The other has no outer waters. The continuum has no hydrogen bonds, and hydrates small or highly charged ions too weakly, so without outer waters a reaction that neutralises charge is often too favourable by many powers of ten.", "structures": "The learned potential OrbMol-v2, with a cheap continuum and corrections from DFT, searched the number of bound waters, the donors, the protons' places, the shape and the conformation. The lowest forms were then relaxed in B3LYP-D4 by PySCF, in C-PCM water with SMD's radii, with def2-SVP on H to F, def2-TZVP on heavier atoms (less the main groups' f functions), and diffuse functions on N, chalcogens and halogens. They were ranked by their free energy in ωB97M-V, the main method, less 8 kJ/mol for each bound water, which is our estimate of its gain from outer waters. The lowest was given outer waters, as were any close second and any likely form with one or two more bound waters, which may last only among outer ones. The lowest of those was then taken, by that method and the potential's vibrations, or by DFT's own where those were in doubt. It's used in every method. The model with no outer waters uses the form from which that cluster was begun, which needn't be its own lowest. Except under its clusters, a species is described below as it is with no outer waters.", "outer_waters": "The learned potential searched about 250 arrangements of the outer waters on that form, and B3LYP-D4 relaxed the whole of the likeliest cluster in which the solute keeps its protons and ligands. Its vibrations are from one-sided differences of DFT's forces, less the potential's estimate of their anharmonic error. A solute X has the chemical potential of X(H₂O)₁₂, less that of (H₂O)₁₂ at a twelfth of the liquid's concentration. One minimum so stands for the liquid's many arrangements. Bound waters may come off as it relaxes, which leaves more than 12 outer ones, and those further ones are subtracted at water's own chemical potential. The solute's conformation isn't searched again among the waters, so it may keep an inner hydrogen bond that they would really open. A free ligand, or an ion with only water's ligands, usually has the mean of two or three independent searches. Any CCSD(T) value with outer waters is ωB97M-V's, plus what CCSD(T) changes in the reaction without them, in which each proton is for this counted as H₃O⁺ less H₂O. There is none if a species has another form among the waters.", "free_energies": "All methods share the terms for nuclear motion: a rigid rotor with B3LYP-D4's unscaled harmonic vibrations, from differences of its forces, with Grimme's free-rotor entropy for modes under about 100 cm⁻¹. Small imaginary wavenumbers, which waters' nearly free turns often give, count as real. The terms include the spin's multiplicity and the symmetry number, which for a complex and its clusters is that of its donors on the nearest ideal polyhedron, halved if it's chiral and its ligand isn't. A linear complex has the whole molecule's, if that is larger. Other forms, conformers and orbital degeneracy aren't counted. Solutes are at 1 mol/L, and water is the pure liquid.", "energies": "Final energies are single points by PySCF, in the def2-TZVPD basis with density fitting, in SMD's continuum of water at 25 °C, with SMD18's radii for Br and I and at least 2 Å for each metal. Elements past Kr have def2's scalar-relativistic core potentials, and there is no other relativity, no spin–orbit coupling and no counterpoise correction. The second continuum is C-PCM, with 1.2 times the van der Waals radii (1.32 Å for H, and at least 2.4 Å for metals) and no surface tensions. The values in a vacuum are on the same structures. There most ions with two or more negative charges don't bind their last electrons, which only the basis holds in. Open shells are unrestricted. Several fillings of the centre's open shell were tried where its levels lie close.", "water": "With outer waters, a water molecule's chemical potential is the step from (H₂O)₁₂ to (H₂O)₁₃, by the means of about 16 searches of each. Without them, it's that of one molecule in the continuum, at 55.34 mol/L.", "properties": "Charges, spins and Wiberg's bond orders are of ωB97M-V's orbitals in SMD, in intrinsic atomic orbitals that are built on the free atoms' Hartree–Fock orbitals. The frontier levels are that calculation's too, where the lowest empty one is often a diffuse state, and the dipole is about the centre of mass.", "tests": "Of 464 species that were searched again with twice the starts, 13 came out over 14 kJ/mol lower with outer waters, which is 2.5 powers of ten in a constant, and 13 as much higher. The largest fall was 25 kJ/mol. Of 925 searches of outer waters on ions that had several, 1 ended over 25 kJ/mol above their middle one, or the lower of two. Such a stray is left out, but wouldn't be noticed in a complex with a ligand, which nearly always has only one. In 189 reactions with no outer waters, ωB97M-V/def2-QZVPPD was 2.9 kJ/mol from the main method on average (4.2% of their free energies' mean size). In 189 reactions with no outer waters, ωB97M-V by Psi4 was 0.9 kJ/mol from the main method on average (1.3% of their free energies' mean size).", "runs": "The runs below include those on rival forms, whose warnings needn't apply to the forms that are used."}, "results": [{"model": "with 12 outer waters", "equation": "[Cu(H₂O)₆]²⁺ + CHO₂⁻ ⇌ [Cu(CHO₂)(H₂O)₅]⁺ + H₂O", "known_error": "Against 553 binding constants that were measured, or follow from measured constants, ωB97M-V's values with 12 outer waters were 2.5 powers of ten off on average (50% of their mean size), with a mean error of +1.8. The other methods' average misses were: PBE0-D3(BJ) 3.3, r²SCAN-D4 2.9, CCSD(T) 2.5 (on 131). Between like-charged cases that differ only in the ion or the ligand, the 2741 changes were off by 67% of their measured mean size, and 92% of the 1754 of a power of ten or more had the right sign. Within one oxidation state, the 2708 changes were off by 67% of their measured mean size, and 92% of the 1736 of a power of ten or more had the right sign. The check of ωB97M-V, whose marks were 2 powers of ten, 50% and 85%, was missed. For the 270 with a ligand that we class, like this one, as binding by one donor, the mean error was +0.3, with a standard deviation of 1.9. For the 137 with this case's charges, the mean error was +1.3, with a standard deviation of 2.0. For the 59 with this ion, the mean error was +2.8, with a standard deviation of 2.0. For the 4 with this ligand, the mean error was +1.9.", "scatter": "Independent searches of one solute's outer waters scatter by about 6 kJ/mol, which here is a standard deviation of about 1.3 in the value.", "log₁₀ K of binding": {"ωB97M-V": 2.8, "PBE0-D3(BJ)": 3.5, "r²SCAN-D4": 3.6}, "agreement": "The 3 methods agree in sign, and span 0.8, or 29% of ωB97M-V's value. They share the structures and the model of the water, whose errors aren't in that spread."}, {"model": "with no outer waters", "equation": "[Cu(H₂O)₆]²⁺ + CHO₂⁻ ⇌ [Cu(CHO₂)(H₂O)₅]⁺ + H₂O", "known_error": "Against 553 binding constants that were measured, or follow from measured constants, ωB97M-V's values with no outer waters were 9.3 powers of ten off on average (185% of their mean size), with a mean error of +9.3. The other methods' average misses were: PBE0-D3(BJ) 10.0, r²SCAN-D4 10.1, LC-ωPBE-D3(BJ) 10.4, CCSD(T) 9.1 (on 188). Between like-charged cases that differ only in the ion or the ligand, the 2741 changes were off by 121% of their measured mean size, and 93% of the 1754 of a power of ten or more had the right sign. Within one oxidation state, the 2708 changes were off by 120% of their measured mean size, and 93% of the 1736 of a power of ten or more had the right sign. The check of ωB97M-V, whose marks were 2 powers of ten, 50% and 85%, was missed. For the 270 with a ligand that we class, like this one, as binding by one donor, the mean error was +6.9, with a standard deviation of 5.1. For the 137 with this case's charges, the mean error was +7.7, with a standard deviation of 4.2. For the 59 with this ion, the mean error was +9.6, with a standard deviation of 5.4. For the 4 with this ligand, the mean error was +5.5.", "log₁₀ K of binding": {"ωB97M-V": 8.6, "PBE0-D3(BJ)": 9.1, "r²SCAN-D4": 10.4, "LC-ωPBE-D3(BJ)": 8.9}, "agreement": "The 4 methods agree in sign, and span 1.8, or 21% of ωB97M-V's value. They share the structures and the model of the water, whose errors aren't in that spread.", "in_another_continuum": {"ωB97M-V in C-PCM": 13.6}}], "free_energy's_parts_kJ_per_mol": {"ωB97M-V energy in a vacuum": -885.3, "ωB97M-V SMD solvation": 823.0, "B3LYP-D4 nuclear motion, with spin and symmetry": 13.0, "total with no outer waters": -49.4, "ωB97M-V change to the model with outer waters": 33.3, "total with 12 outer waters": -16.0}, "species": [{"species": "[Cu(H₂O)₆]²⁺", "spin": "doublet", "spins_tried": ["doublet"], "ωB97M-V_⟨S²⟩": 0.751, "coordination_number": 6, "shape": "octahedral", "bonds_to_the_centre": [{"donor": "H₂O", "B3LYP-D4_lengths_Å": [2.022, 2.025, 2.027, 2.028, 2.302, 2.309], "ωB97M-V_bond_orders": [0.18, 0.18, 0.18, 0.18, 0.07, 0.07]}], "ωB97M-V_charges_e": {"Cu": 1.49, "H₂O, on average": 0.09}, "ωB97M-V_spin_on_the_centre": 0.81, "most_positive_proton": {"on": "O", "ωB97M-V_charge_e": 0.442, "B3LYP-D4_bond_length_Å": 0.973}, "ωB97M-V_levels_eV": {"highest filled": -11.1, "lowest empty": -1.126}, "ωB97M-V_dipole_D": 3.8, "ωB97M-V_SMD_solvation_energy_kJ_per_mol": -919.8, "B3LYP-D4_zero_point_energy_kJ_per_mol": 385.2, "B3LYP-D4_symmetric_stretch_of_the_bonds_to_the_centre_cm⁻¹": 373, "symmetry_number": 24, "searched": {"relaxations by the learned potential": 264, "constitutions ranked by DFT": 8, "forms that DFT began to relax": 6}, "other_forms": [{"form": "[Cu(H₂O)₅]²⁺", "spin": "doublet", "shape": "square pyramidal", "donors": {"H₂O": 5}, "free_energy_above_it_with_no_outer_waters_kJ_per_mol": {"ωB97M-V": 5.5, "PBE0-D3(BJ)": 2.9, "r²SCAN-D4": 5.8, "LC-ωPBE-D3(BJ)": -0.2}}, {"form": "[Cu(H₂O)₄]²⁺", "spin": "doublet", "shape": "square planar", "donors": {"H₂O": 4}, "free_energy_above_it_with_no_outer_waters_kJ_per_mol": {"ωB97M-V": 33.1, "PBE0-D3(BJ)": 29.0, "r²SCAN-D4": 35.6, "LC-ωPBE-D3(BJ)": 23.6}}], "its_clusters_with_outer_waters": [{"hydrogen_bonds_given_to_the_outer_waters": 12, "hydrogen_bonds_taken_from_them": 5, "ωB97M-V_charge_on_them_e": 0.58, "B3LYP-D4_bonds_to_the_centre_Å": {"H₂O": [2.018, 2.023, 2.03, 2.035, 2.403, 2.435]}, "ωB97M-V_chemical_potential_less_that_with_no_outer_waters_kJ_per_mol": -25.5}, {"hydrogen_bonds_given_to_the_outer_waters": 12, "hydrogen_bonds_taken_from_them": 4, "ωB97M-V_charge_on_them_e": 0.6, "B3LYP-D4_bonds_to_the_centre_Å": {"H₂O": [1.963, 1.994, 2.066, 2.082, 2.33, 2.508]}, "ωB97M-V_chemical_potential_less_that_with_no_outer_waters_kJ_per_mol": -27.8}, {"hydrogen_bonds_given_to_the_outer_waters": 12, "hydrogen_bonds_taken_from_them": 4, "ωB97M-V_charge_on_them_e": 0.62, "B3LYP-D4_bonds_to_the_centre_Å": {"H₂O": [2.004, 2.019, 2.022, 2.033, 2.425, 2.428]}, "ωB97M-V_chemical_potential_less_that_with_no_outer_waters_kJ_per_mol": -25.9}]}, {"species": "CHO₂⁻", "spin": "singlet", "ωB97M-V_most_negative_donor's_charge_e": -0.79, "ωB97M-V_levels_eV": {"highest filled": -9.673, "lowest empty": 1.346}, "ωB97M-V_dipole_D": 2.6, "ωB97M-V_SMD_solvation_energy_kJ_per_mol": -293.4, "B3LYP-D4_zero_point_energy_kJ_per_mol": 53.9, "symmetry_number": 2, "searched": {"relaxations by the learned potential": 132, "constitutions ranked by DFT": 1, "forms that DFT began to relax": 1}, "its_clusters_with_outer_waters": [{"hydrogen_bonds_given_to_the_outer_waters": 0, "hydrogen_bonds_taken_from_them": 5, "ωB97M-V_charge_on_them_e": -0.35, "ωB97M-V_chemical_potential_less_that_with_no_outer_waters_kJ_per_mol": -6.1}, {"hydrogen_bonds_given_to_the_outer_waters": 0, "hydrogen_bonds_taken_from_them": 4, "ωB97M-V_charge_on_them_e": -0.31, "ωB97M-V_chemical_potential_less_that_with_no_outer_waters_kJ_per_mol": -7.2}, {"hydrogen_bonds_given_to_the_outer_waters": 0, "hydrogen_bonds_taken_from_them": 5, "ωB97M-V_charge_on_them_e": -0.34, "ωB97M-V_chemical_potential_less_that_with_no_outer_waters_kJ_per_mol": -8.3}]}, {"species": "[Cu(CHO₂)(H₂O)₅]⁺", "spin": "doublet", "spins_tried": ["doublet"], "ωB97M-V_⟨S²⟩": 0.752, "coordination_number": 6, "shape": "octahedral", "opposite_each_other": ["H₂O and H₂O", "H₂O and H₂O", "H₂O and carboxyl O of CHO₂"], "bonds_to_the_centre": [{"donor": "carboxyl O of CHO₂", "B3LYP-D4_lengths_Å": [1.97], "ωB97M-V_bond_orders": [0.25]}, {"donor": "H₂O", "B3LYP-D4_lengths_Å": [2.022, 2.042, 2.051, 2.355, 2.365], "ωB97M-V_bond_orders": [0.19, 0.16, 0.16, 0.07, 0.07]}], "ωB97M-V_charges_e": {"Cu": 1.44, "CHO₂": -0.71, "H₂O, on average": 0.06}, "ωB97M-V_spin_on_the_centre": 0.79, "most_positive_proton": {"on": "O", "ωB97M-V_charge_e": 0.439, "B3LYP-D4_bond_length_Å": 0.972}, "ωB97M-V_levels_eV": {"highest filled": -10.559, "lowest empty": -0.78}, "ωB97M-V_dipole_D": 13.57, "ωB97M-V_SMD_solvation_energy_kJ_per_mol": -359.4, "B3LYP-D4_zero_point_energy_kJ_per_mol": 380.2, "symmetry_number": 4, "searched": {"relaxations by the learned potential": 176, "constitutions ranked by DFT": 16, "forms that DFT began to relax": 9}, "other_forms": [{"form": "[Cu(CHO₂)(H₂O)₄]⁺", "spin": "doublet", "shape": "square pyramidal", "donors": {"carboxyl O of CHO₂": 1, "H₂O": 4}, "free_energy_above_it_with_no_outer_waters_kJ_per_mol": {"ωB97M-V": -0.4, "PBE0-D3(BJ)": -3.3, "r²SCAN-D4": -0.7, "LC-ωPBE-D3(BJ)": -6.0}}, {"form": "[Cu(CHO₂)(H₂O)₃]⁺", "spin": "doublet", "shape": "square planar", "donors": {"carboxyl O of CHO₂": 1, "H₂O": 3}, "free_energy_above_it_with_no_outer_waters_kJ_per_mol": {"ωB97M-V": 13.2, "PBE0-D3(BJ)": 7.7, "r²SCAN-D4": 13.4, "LC-ωPBE-D3(BJ)": 3.1}}], "B3LYP-D4_harmonic_wavenumbers_cm⁻¹": "74i 29 38 69 78 82 89 102 106 115 138 139 158 164 191 192 230 248 272 287 313 356 374 383 388 390 445 481 513 608 635 670 760 1010 1059 1363 1393 1565 1567 1573 1576 1581 1613 3012 3044 3733 3738 3765 3765 3782 3807 3815 3842 3843", "B3LYP-D4_atoms_Å": "Cu 0.000 0.000 0.000; O -1.212 1.544 0.169; C -1.612 2.329 -0.753; O -1.321 2.260 -1.964; H -2.286 3.142 -0.409; O 0.189 0.147 -2.008; O 1.910 1.355 0.326; O -0.152 -0.184 2.037; O -1.795 -1.495 -0.294; O 1.240 -1.623 0.043; H 1.106 0.319 -2.275; H -0.332 0.986 -2.202; H 2.531 1.353 -0.420; H 2.448 1.102 1.092; H -0.158 -1.106 2.345; H -0.967 0.215 2.387; H -1.794 -1.884 -1.183; H -1.768 -2.258 0.305; H 1.059 -2.248 -0.680; H 2.172 -1.368 -0.062", "its_clusters_with_outer_waters": [{"hydrogen_bonds_given_to_the_outer_waters": 9, "hydrogen_bonds_taken_from_them": 6, "ωB97M-V_charge_on_them_e": 0.32, "B3LYP-D4_bonds_to_the_centre_Å": {"carboxyl O of CHO₂": [2.008], "H₂O": [2.032, 2.033, 2.036, 2.372, 2.465]}, "ωB97M-V_chemical_potential_less_that_with_no_outer_waters_kJ_per_mol": -9.3}], "the_first_cluster's_B3LYP-D4_atoms_Å": "Cu 0.000 0.000 0.000; O -1.268 1.555 -0.087; C -1.613 2.253 -1.095; O -1.200 2.112 -2.266; H -2.350 3.055 -0.880; O 0.787 0.415 -1.831; O 1.619 1.293 1.155; O -0.875 -0.428 1.784; O -1.665 -1.410 -1.146; O 1.230 -1.609 0.160; H 1.627 0.934 -1.709; H 0.123 1.056 -2.205; H 1.236 1.920 1.816; H 2.307 0.768 1.637; H -0.434 -1.184 2.236; H -1.816 -0.708 1.627; H -1.898 -1.025 -2.025; H -1.171 -2.233 -1.343; H 0.930 -2.323 -0.465; H 2.169 -1.379 -0.110; O -3.332 -1.145 0.955; H -3.683 -1.987 1.279; H -2.865 -1.359 0.108; O 1.453 -1.776 -3.485; H 1.243 -0.977 -2.954; H 2.411 -1.931 -3.345; O 0.264 -3.336 -1.653; H 0.710 -2.911 -2.436; H 0.446 -4.286 -1.699; O -2.138 2.560 2.313; H -2.517 1.847 2.848; H -1.898 2.133 1.457; O 3.030 -2.035 4.093; H 2.154 -2.254 3.693; H 2.825 -1.628 4.948; O 0.493 3.037 2.948; H 0.676 2.780 3.864; H -0.477 2.881 2.825; O 3.016 1.681 -1.079; H 2.577 1.803 -0.198; H 3.356 2.544 -1.359; O 3.708 -0.128 2.199; H 3.887 -0.616 1.373; H 3.505 -0.813 2.878; O 3.716 -0.956 -0.535; H 3.643 -0.023 -0.834; H 3.955 -1.471 -1.339; O 0.719 -2.488 2.685; H 0.339 -3.380 2.691; H 1.043 -2.340 1.763; O 4.157 -2.346 -2.900; H 4.856 -2.001 -3.478; H 4.339 -3.297 -2.827; O -2.183 -0.205 -3.558; H -1.925 0.689 -3.256; H -3.119 -0.129 -3.801"}], "run_times": ["a search by a learned potential (OrbMol-v2, with a cheap continuum), with single points by B3LYP-D4 in C-PCM water in PySCF, 3 runs (3 to 19 atoms): 18 to 197 s each on 8 vCPUs (AMD EPYC).", "relaxation of the likeliest forms by B3LYP-D4 in C-PCM water, in PySCF, 2 runs (19 to 20 atoms): 597 to 1,034 s each on 8 vCPUs (AMD EPYC).", "a search by a learned potential (OrbMol-v2, with a cheap continuum), with single points and forces by B3LYP-D4 in C-PCM water in PySCF, 2 runs (19 to 20 atoms): 230 to 327 s each on 8 vCPUs (AMD EPYC, Intel Xeon).", "relaxation of the likeliest forms by B3LYP-D4 in C-PCM water, in PySCF, 2 runs (3 to 4 atoms): 17 to 28 s each on 4 vCPUs (AMD EPYC).", "vibrations by B3LYP-D4 in C-PCM water, in PySCF, 2 runs (3 to 4 atoms): 5 to 17 s each on 4 vCPUs (AMD EPYC).", "def2-TZVPD single points in PySCF, in four functionals in SMD water, and in ωB97M-V also in C-PCM and a vacuum, 10 runs (3 to 20 atoms): 11 to 835 s each on 4 vCPUs (AMD EPYC, Intel Xeon).", "vibrations by B3LYP-D4 in C-PCM water, in PySCF, 6 runs (13 to 20 atoms): 98 to 508 s each on 16 vCPUs (AMD EPYC, Intel Xeon).", "a search of outer waters by a learned potential (OrbMol-v2, with a cheap continuum), 7 runs (40 to 56 atoms): 508 to 1,164 s each on 32 vCPUs (AMD EPYC, Intel Xeon).", "relaxation with outer waters by B3LYP-D4 in C-PCM water, in PySCF, 7 runs (40 to 56 atoms): 294 to 1,820 s each on 16 vCPUs (AMD EPYC, Intel Xeon).", "vibrations with outer waters by B3LYP-D4 in C-PCM water, in PySCF, 16 runs (40 to 56 atoms): 761 to 2,007 s each on 32 vCPUs (AMD EPYC, Intel Xeon).", "def2-TZVPD single points in PySCF, in three functionals in SMD water, 3 runs (55 atoms): 1,244 to 1,498 s each on 16 vCPUs (AMD EPYC).", "def2-TZVPD single points in PySCF, in three functionals in SMD water, 3 runs (40 atoms): 764 to 942 s each on 8 vCPUs (AMD EPYC).", "def2-TZVPD single points in PySCF, in three functionals in SMD water (56 atoms): 1,352 s on 32 vCPUs (AMD EPYC)."]}